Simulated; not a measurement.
{"formula": "KZrSnF7", "space_group": "Pmna", "property": "refractive index and optical absorption", "method": {"name": "r²SCAN by independent particles, moved to HSE06's gap, without excitons, local fields, phonons or spin–orbit coupling", "program": "dft", "known_error": "In our tests on 54 crystals with direct gaps over 1.2 eV, it missed the refractive index measured below the gap by 3% on average, while Abbe numbers were about a quarter too high, and absorption near the edge was often only half the measured."}, "notes": ["The onsets rest on HSE06's gap, which is too narrow in such halides, and leave out excitons, which lower a real edge and so take back part of that error. In our tests on five, that gap lay from 1.5 eV under the measured edge of absorption to 0.3 above it.", "Coordinates of k are in the reciprocal axes of the conventional cell.", "The remaining notes are on the crystal's structure and ground state.", "The gap of a halide in r²SCAN is typically 25 to 35% too narrow, by our tests."], "structure": {"cell": {"a": 8.356, "b": 5.949, "c": 12.428}, "sites": [["K", "4g", 0.25, 0.2875, 0.25], ["Zr", "4h", 0, 0.2493, 0.5851], ["Sn", "4h", 0, 0.2601, 0.9078], ["F", "4e", 0.3559, 0, 0], ["F", "4h", 0, -0.0019, 0.6933], ["F", "4h", 0, 0.3729, 0.4275], ["F", "4h", 0, 0.3828, 0.0836], ["F", "4h", 0, 0.403, 0.7413], ["F", "8i", 0.2343, 0.346, 0.6087]], "relaxed_in": "r²SCAN", "starting_structure": "a measured one from the Crystallography Open Database"}, "values": {"refractive_index_at_long_wavelengths": 1.62, "electronic_permittivity": 2.62, "refractive_index_at_589_nm": 1.64, "refractive_index_at_589_nm_by_polarisation": {"along a": 1.64, "along b": 1.64, "along c": 1.66}, "birefringence_at_long_wavelengths": 0.018, "birefringence_at_589_nm": 0.02, "abbe_number": 39, "onset_of_direct_absorption_at_1_per_μm_eV": 5.45, "onset_above_band_gap_eV": 0.22, "onset_of_direct_absorption_at_10_per_μm_eV": 5.93, "direct_absorption_at_589_nm_per_μm": 0, "efficiency_of_an_ideal_solar_cell_0.5_μm_thick_by_direct_absorption_percent": 0.0}, "ground_state": {"method": "r²SCAN", "program": "dft", "energy_above_hull_meV_per_atom": 0, "magnetic_order": "none"}, "notes_on_the_results": {"notes": ["Every transition is moved up by 0.93 eV, which makes the least direct gap 5.43 eV, as in HSE06. The band gap in HSE06 is 5.23 eV, and without phonons nothing is absorbed between the two.", "The transition across r²SCAN's least direct gap, at a point near k = (0.02, 0.15, 0.02), is weak: its Kane energy 2|p|²/m is 0.06 eV, as a mean over polarisations (0.17 along a, 0.00 along b and 0.00 along c). The first transition at that point whose mean Kane energy is 1 eV or more lies 0.95 eV higher.", "The polarisations' onsets lie close together: their spread, from where one reaches 1 per μm to where all do, is 0.07 eV.", "Up to 12 eV, the mean ε₂, smoothed by 0.1 eV, has peaks of 2.7 at 6.1 eV, 3.1 at 6.9 eV and 2.6 at 9.9 eV."]}, "run_times": {"this_property": ["HSE06 single point with band energies (40 atoms, 18 k-points, bands at 8 k-points): 47 s on 32 vCPUs (AMD EPYC).", "r²SCAN single point with independent-particle optics (40 atoms, 36 k-points, 18-point k-mesh for the optics, 316 bands, k·p interpolation between the k-points): 53 s on 16 vCPUs (AMD EPYC).", "r²SCAN single point with independent-particle optics (40 atoms, 36 k-points, 1 k-point for the optics, 92 empty bands): 27 s on 16 vCPUs (AMD EPYC).", "Together these used 46 vCPU-minutes."]}}